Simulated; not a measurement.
{"formula": "TiNb4Sn", "space_group": "Cmmm", "property": "orbital make-up of the electronic states", "method": {"name": "r²SCAN, with Löwdin's projections of the states", "program": "our DFT code", "known_error": "In our tests on 61 crystals, our DFT code and VASP agreed within 0.05 eV on a centre and 1 point on a share nine times in ten, but another choice of orbitals often changes a share by 10 to 60% of itself, and typically moves a centre by 0.1 eV, or by 0.3 for an early metal's d and 0.7 for a metal's p."}, "notes": ["Our DFT code projects the states on free atoms' orbitals, made orthogonal by Löwdin's method, and our own script averages over energy, so counts and shares are approximate.", "A shell's centre is the mean energy of the middle 80% of its filled states, over all its element's atoms, and its marks are the means around their 10% and 90% points. Its count includes its share of the bonds, so a formally empty shell has one too.", "Energies are from the Fermi level, and states are counted down to −17 eV. A shell may have gaps between its marks, so its centre is a mean and needn't be a level. Weight in a distant band can pull a mark far out, and the centre too.", "Densities of states are of both spins, and are converged to about 5%, except beside narrow peaks and in dips. Those at the Fermi level are averaged over about 0.1 eV, so beside a steep edge they take in its tail.", "The rest of the states lies in shells that aren't named, such as most elements' outer s, or in no orbital, as between the atoms. Most metals' empty p shells aren't projected on, so their neighbours' counts and shares take in part of that weight.", "These states are calculated without spin–orbit coupling, which would split Sn 5p.", "The remaining notes are on the crystal's structure and ground state.", "r²SCAN can give a metal moments that are too large, or that the real one lacks, and can choose the wrong order."], "caution": "The crystal's structure or ground state is in some doubt; see the notes after the results.", "structure": {"cell": {"a": 3.492, "b": 13.785, "c": 4.579}, "sites": [["Ti", "2a", 0, 0, 0], ["Nb", "4i", 0, 0.3347, 0], ["Nb", "4j", 0, 0.1685, 0.5], ["Sn", "2c", 0.5, 0, 0.5]], "relaxed_in": "r²SCAN", "starting_structure": "a calculated one from the Alexandria database"}, "values": {"filled_shells": {"Ti 3d": {"electrons_per_atom": 2.9, "centre_eV": -1.42, "lower_mark_eV": -3.7, "upper_mark_eV": -0.2}, "Nb 4d": {"electrons_per_atom": 4.3, "centre_eV": -1.73, "lower_mark_eV": -3.5, "upper_mark_eV": -0.4}, "Sn 5s": {"electrons_per_atom": 1.3, "centre_eV": -8.35, "lower_mark_eV": -9.4, "upper_mark_eV": -4.8}, "Sn 5p": {"electrons_per_atom": 3.0, "centre_eV": -3.21, "lower_mark_eV": -5.0, "upper_mark_eV": -0.9}}, "states_at_the_fermi_level_per_eV_per_atom": 0.68, "mean_states_per_eV_per_atom_in_ranges_from_the_fermi_level": {"−1.5 to 0 eV": 1.21, "−0.3 to 0 eV": 0.92, "0 to 0.3 eV": 0.69, "0 to 1.5 eV": 0.77}, "shares_at_the_fermi_level_percent": {"Nb 4d": 61, "Ti 3d": 23, "Sn 5p": 5, "the rest": 12}, "states_at_the_fermi_level_per_eV_per_atom_of_its_element": {"Ti 3d": 0.92, "Nb 4d": 0.61, "Sn 5s": 0.016, "Sn 5p": 0.19}}, "ground_state": {"method": "r²SCAN", "program": "our DFT code", "energy_above_hull_meV_per_atom": 49, "magnetic_order": "antiferromagnetic", "kind_of_order_is_decided_in_this_method": false}, "notes_on_the_results": {"notes": ["Within 1.5 eV of the Fermi level the density of states, per eV and atom and averaged over about 0.1 eV, is highest (1.43) at −0.95 eV. Within 1.5 eV of the Fermi level it is lowest (0.61) at +1.15 eV.", "The remaining notes are on the crystal's structure and ground state.", "The magnetic order is undecided, since the lowest states are too close to rank with confidence."]}, "run_times": {"this_property": ["Our DFT code, r²SCAN single point with density of states (12 atoms, 240 k-points, 1,400-point k-mesh for the density of states, spin-polarised): 74 s on 16 vCPUs (AMD EPYC)."]}}